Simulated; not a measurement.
{"material": "amorphous SiO₂/largely crystalline HfO₂ with an oxide layer of 75% Ti and 25% Hg", "family": "dipole layers between amorphous silica and largely crystalline hafnia", "design": {"dopant": "Ti", "codopant": "Hg", "share": 25}, "added_cations_1e14_per_cm2": {"Hg": 1.81, "Ti": 5.44}, "method": "Learned potentials made this structure. NEP89 quenched the two films, and PET-MAD relaxed them, and then, with every mass set to 25 u, melted the middle of the stack at 5000 K, held it at 3200 K for 4.5 ps, cooled it to 1400 K in 9 ps and then to 100 K, and relaxed it. r²SCAN at 500 eV (PAW, Γ point, dipole correction) then relaxed it for up to 12 steps, towards 0.12 eV/Å. Atoms tagged 0 stayed where the potentials put them, and those tagged 2 moved as one body. The undoped stacks' and crystalline oxides' values were calculated beforehand in the DFT code, with the same PAW files. A threshold shift is the vacuum step of a blank, which is the same stack with a layer of HfO₂, less this stack's.", "check_against_measurements": "This method missed its check: for six elements, differences between mean shifts were 0.32 V off, where 0.25 was allowed and predicting no change gives 0.44. That supports a large change's direction, and not its size. The other quantities are unchecked. No measured shift was compared for Hg. Measured with Ti alone, in other stacks: about +0.25 V for 1 nm of its oxide (Maeng et al., Applied Physics Letters 96, 082905, 2010).", "limits": "There is no silicon channel, gate metal or fixed charge, and the layer was put at the interface by hand. The potentials have no explicit long-range electrostatics. PET-MAD's energies favour large dipoles more than r²SCAN's do, so it probably exaggerates differences between layers. The slab's free faces can set its gap. The melt's height is fixed by an assumed volume for each oxide, which the added thickness mostly repeats.", "note": "This is one small glass. Its step scatters from glass to glass by 0.6 to 1.2 V, depending on the layer, so only the mean of many is a prediction. A state's shares are as the DFT code divides it among the atoms, and another division would give other shares.", "zero_of_the_shifts": "The blank only adds HfO₂ to HfO₂, which should shift nothing, yet its vacuum step lies 0.26 ± 0.05 V from that of the stack with no layer, for an unknown cause. So the zero of these shifts is unsure by about that much, and those from the blank were mostly more negative than the measured ones.", "threshold_shift_of_all_cells_V": {"mean": -0.39, "standard_error": 0.068, "cells": 112, "mean_from_the_stack_with_no_layer": -0.12}, "r2SCAN": {"vacuum_step_hafnia_less_silica_eV": -1.172, "slab_gap_eV": 2.713, "highest_filled_state_shares": {"Si": 0.0, "O": 0.92, "Hf": 0.03, "Ti": 0.02, "Hg": 0.04}, "lowest_empty_state_shares": {"Si": 0.02, "O": 0.21, "Hf": 0.0, "Ti": 0.76, "Hg": 0.01}, "threshold_shift_V": -1.133, "largest_force_left_eV_per_angstrom": 0.542, "dopants": {"Hg": {"effective_coordination_number": 2.16, "oxygen_bond_angstrom": 2.026, "share_of_its_oxygens_on_Si": 0.6, "share_of_its_oxygens_on_Hf": 0.2}, "Ti": {"effective_coordination_number": 4.4, "oxygen_bond_angstrom": 1.879, "share_of_its_oxygens_on_Si": 0.38, "share_of_its_oxygens_on_Hf": 0.54}}, "Si_O_Si_bridges": 41, "oxygens_on_one_Si": 14, "O_O_bonds": 0}, "structure_from_the_learned_potentials": {"cell_angstrom": [10.5, 10.5, 29.0], "elements": "Si O Si Si Si O O Si O O Si O O O O O Si O Si O O O O Si O Si Si O O O O Si O O O Si Si Si O O O Si Si Si Si O Si O O O O O O Si O O Si O O O O O O O O O Si O O Si O O Hf Hf O O O O Hf O Hf O O O O O O O Hf O O O O Hf Hf O O O Hf Hf O O Hf Hf O O O Hf O O O O O O O Hf Hf O Hf O O O O O O O O Hf O Hf O Hf Hf O O Hf O Hf O Hf O Hf Hf O Ti O Hg Ti Ti O O O O Ti O O O O O Ti Ti Hg O O O O", "tags": "0001010000011000011101010110001101000011101101101010110000110100111010112122212111221112112122221221222122112211222122111122111212112112212211111111111111111111111111", "positions_angstrom": [[4.517, 4.554, 6.246], [3.075, 4.313, 6.94], [4.161, 9.939, 6.264], [8.112, 0.161, 12.968], [8.043, 7.101, 6.329], [4.697, 3.448, 10.369], [4.951, 3.144, 5.59], [3.866, 0.668, 8.744], [1.1, 3.578, 8.606], [8.564, 9.489, 8.695], [5.426, 1.963, 6.607], [8.994, 0.931, 14.045], [4.982, 1.215, 14.985], [9.339, 2.092, 8.335], [1.422, 2.11, 6.499], [8.844, 5.83, 5.733], [1.598, 0.598, 7.08], [8.502, 0.085, 11.368], [3.872, 2.288, 11.123], [8.577, 8.06, 10.873], [9.036, 8.365, 6.391], [6.793, 6.519, 12.149], [6.899, 2.22, 7.172], [8.552, 8.455, 15.048], [2.257, 0.732, 8.558], [5.432, 6.633, 11.234], [9.048, 9.503, 10.262], [7.51, 6.721, 7.827], [4.508, 1.939, 7.961], [8.569, 0.456, 6.438], [2.515, 9.285, 11.343], [1.004, 9.659, 11.758], [5.689, 4.797, 7.353], [4.9, 8.161, 11.22], [2.621, 10.382, 6.044], [6.006, 6.187, 8.126], [9.541, 4.578, 6.448], [8.461, 1.982, 6.953], [3.36, 7.773, 13.309], [5.749, 6.129, 9.735], [0.158, 9.635, 10.368], [9.264, 9.726, 7.228], [3.354, 6.154, 13.292], [3.803, 8.86, 12.206], [1.624, 3.633, 7.054], [0.106, 3.192, 12.786], [1.373, 2.179, 12.719], [5.227, 0.574, 5.792], [9.682, 5.728, 12.304], [0.638, 4.596, 6.189], [1.832, 5.723, 12.955], [5.017, 7.252, 7.405], [8.02, 9.037, 13.49], [5.134, 0.913, 13.442], [9.304, 4.631, 8.082], [4.519, 5.859, 5.255], [5.155, 7.275, 5.778], [0.322, 10.137, 7.272], [7.382, 8.364, 16.116], [4.53, 2.147, 12.603], [6.736, 7.377, 5.394], [4.39, 5.71, 12.105], [4.384, 8.617, 5.357], [4.37, 9.854, 7.903], [4.15, 0.862, 10.32], [9.671, 3.722, 10.479], [9.493, 4.075, 12.046], [8.979, 3.137, 5.932], [4.373, 10.068, 13.046], [10.008, 3.449, 8.967], [2.295, 2.542, 11.406], [9.163, 10.244, 17.961], [3.732, 2.856, 22.224], [2.082, 6.414, 19.581], [8.975, 1.445, 21.739], [3.734, 1.484, 23.699], [1.984, 3.974, 21.922], [3.732, 2.542, 20.091], [0.233, 2.859, 22.22], [7.175, 0.017, 19.535], [5.426, 1.082, 19.672], [7.172, 5.272, 19.941], [5.48, 1.445, 21.738], [3.729, 6.743, 23.67], [9.07, 7.052, 14.315], [0.276, 7.79, 20.104], [9.767, 9.349, 15.592], [1.987, 9.23, 21.91], [5.474, 6.501, 19.615], [3.698, 3.015, 16.512], [7.232, 4.304, 23.743], [0.361, 5.3, 19.446], [3.728, 4.301, 23.745], [0.235, 8.114, 22.191], [5.48, 5.452, 23.308], [8.98, 3.971, 21.928], [3.636, 8.214, 16.399], [3.738, 9.54, 23.729], [8.985, 0.189, 23.316], [0.252, 9.06, 18.513], [5.48, 3.972, 21.932], [0.234, 4.304, 23.737], [7.235, 8.11, 22.195], [3.819, 3.801, 18.432], [0.231, 6.744, 23.662], [5.478, 6.699, 21.716], [0.78, 4.05, 16.325], [8.975, 6.348, 19.606], [5.489, 9.228, 21.913], [1.984, 6.703, 21.712], [1.947, 10.231, 18.138], [5.566, 5.043, 18.13], [7.229, 1.486, 23.7], [0.236, 9.541, 23.729], [0.234, 1.485, 23.69], [8.969, 1.181, 19.576], [3.736, 8.111, 22.192], [7.229, 6.744, 23.671], [9.359, 0.788, 16.052], [3.656, 7.852, 19.942], [7.377, 2.638, 20.019], [6.743, 3.363, 16.291], [8.976, 6.7, 21.713], [7.239, 9.54, 23.734], [7.314, 7.788, 20.008], [3.749, 5.275, 19.977], [0.201, 0.031, 19.942], [1.984, 5.452, 23.301], [9.12, 2.274, 17.84], [7.229, 2.857, 22.226], [0.109, 2.57, 20.042], [7.364, 8.925, 18.118], [8.982, 5.451, 23.303], [6.647, 0.786, 12.938], [9.071, 7.729, 18.161], [5.487, 0.189, 23.317], [1.988, 1.447, 21.737], [0.04, 3.706, 18.172], [8.984, 9.229, 21.911], [1.987, 0.19, 23.314], [3.724, 0.024, 19.913], [1.956, 1.186, 19.642], [3.744, 9.172, 18.235], [5.08, 0.15, 17.753], [8.401, 7.206, 12.424], [5.583, 2.569, 18.319], [6.456, 3.546, 11.32], [2.6, 6.828, 16.388], [1.924, 2.702, 15.922], [8.735, 4.825, 18.13], [1.732, 7.685, 17.968], [1.933, 2.736, 18.282], [2.143, 2.43, 14.103], [0.498, 6.822, 13.617], [8.017, 3.69, 12.521], [5.549, 8.0, 18.24], [3.738, 5.719, 14.826], [0.418, 8.418, 12.696], [1.188, 7.041, 15.214], [5.822, 1.633, 16.531], [7.116, 3.959, 18.556], [5.374, 4.597, 15.459], [2.796, 5.494, 17.698], [7.312, 0.719, 16.414], [0.738, 1.347, 16.192], [0.941, 0.6, 12.494]]}, "structure_after_r2SCAN": {"cell_angstrom": [10.5, 10.5, 29.0], "elements": "Si O Si Si Si O O Si O O Si O O O O O Si O Si O O O O Si O Si Si O O O O Si O O O Si Si Si O O O Si Si Si Si O Si O O O O O O Si O O Si O O O O O O O O O Si O O Si O O Hf Hf O O O O Hf O Hf O O O O O O O Hf O O O O Hf Hf O O O Hf Hf O O Hf Hf O O O Hf O O O O O O O Hf Hf O Hf O O O O O O O O Hf O Hf O Hf Hf O O Hf O Hf O Hf O Hf Hf O Ti O Hg Ti Ti O O O O Ti O O O O O Ti Ti Hg O O O O", "tags": "0001010000011000011101010110001101000011101101101010110000110100111010112122212111221112112122221221222122112211222122111122111212112112212211111111111111111111111111", "positions_angstrom": [[4.517, 4.554, 6.246], [3.075, 4.313, 6.94], [4.161, 9.939, 6.264], [8.135, -0.197, 12.938], [8.043, 7.101, 6.329], [4.866, 3.25, 10.505], [4.951, 3.144, 5.59], [3.866, 0.668, 8.744], [1.1, 3.578, 8.606], [8.564, 9.489, 8.695], [5.426, 1.963, 6.607], [8.926, 0.665, 14.02], [4.972, 0.512, 14.999], [9.339, 2.092, 8.335], [1.422, 2.11, 6.499], [8.844, 5.83, 5.733], [1.598, 0.598, 7.08], [8.563, -0.148, 11.359], [4.036, 2.081, 11.228], [8.721, 7.82, 10.757], [9.036, 8.365, 6.391], [7.02, 6.258, 12.084], [6.899, 2.22, 7.172], [8.818, 8.106, 14.936], [2.257, 0.732, 8.558], [5.625, 6.453, 11.246], [9.102, 9.316, 10.219], [7.51, 6.721, 7.827], [4.508, 1.939, 7.961], [8.569, 0.456, 6.438], [2.555, 8.853, 11.126], [1.086, 9.339, 11.594], [5.689, 4.797, 7.353], [5.094, 7.98, 11.312], [2.621, 10.382, 6.044], [6.006, 6.187, 8.126], [9.541, 4.578, 6.448], [8.461, 1.982, 6.953], [3.364, 7.453, 13.214], [5.821, 6.019, 9.716], [0.212, 9.439, 10.236], [9.264, 9.726, 7.228], [3.499, 5.829, 13.205], [3.798, 8.558, 12.106], [1.624, 3.633, 7.054], [0.23, 2.852, 12.749], [1.477, 1.816, 12.709], [5.227, 0.574, 5.792], [9.9, 5.45, 12.239], [0.638, 4.596, 6.189], [2.003, 5.332, 12.86], [5.017, 7.252, 7.405], [8.258, 8.677, 13.401], [5.104, 0.48, 13.437], [9.304, 4.631, 8.082], [4.519, 5.859, 5.255], [5.155, 7.275, 5.778], [0.322, 10.137, 7.272], [7.653, 7.881, 15.983], [4.73, 1.874, 12.702], [6.736, 7.377, 5.394], [4.592, 5.492, 12.057], [4.384, 8.617, 5.357], [4.37, 9.854, 7.903], [4.215, 0.726, 10.308], [9.667, 3.543, 10.491], [9.64, 3.812, 12.08], [8.979, 3.137, 5.932], [4.057, 9.907, 12.898], [10.008, 3.449, 8.967], [2.465, 2.319, 11.508], [9.458, 9.861, 17.854], [4.005, 2.32, 22.095], [2.371, 5.889, 19.452], [9.248, 0.91, 21.609], [4.007, 0.948, 23.569], [2.257, 3.438, 21.792], [4.038, 2.03, 19.933], [0.506, 2.324, 22.09], [7.404, -0.473, 19.392], [5.653, 0.605, 19.534], [7.502, 4.752, 19.885], [5.753, 0.91, 21.609], [4.003, 6.208, 23.54], [9.366, 6.728, 14.214], [0.534, 7.263, 19.966], [9.954, 9.113, 15.451], [2.26, 8.695, 21.781], [5.781, 6.01, 19.476], [3.945, 2.606, 16.373], [7.505, 3.769, 23.613], [0.672, 4.778, 19.232], [4.002, 3.766, 23.615], [0.508, 7.578, 22.061], [5.753, 4.916, 23.178], [9.254, 3.435, 21.798], [3.916, 7.754, 16.285], [4.011, 9.004, 23.599], [9.258, -0.346, 23.186], [0.52, 8.618, 18.407], [5.753, 3.436, 21.803], [0.507, 3.769, 23.608], [7.508, 7.575, 22.065], [4.158, 3.341, 18.299], [0.504, 6.208, 23.533], [5.751, 6.163, 21.587], [1.179, 3.813, 16.271], [9.289, 5.902, 19.458], [5.762, 8.693, 21.784], [2.257, 6.168, 21.582], [2.193, 9.804, 17.977], [5.946, 4.55, 18.004], [7.502, 0.95, 23.57], [0.509, 9.006, 23.599], [0.507, 0.949, 23.56], [9.183, 0.687, 19.49], [4.009, 7.576, 22.062], [7.502, 6.209, 23.541], [9.384, 0.494, 16.003], [3.942, 7.322, 19.823], [7.58, 2.103, 19.981], [6.797, 2.615, 15.686], [9.249, 6.165, 21.583], [7.512, 9.005, 23.604], [7.597, 7.261, 19.863], [4.051, 4.75, 19.863], [0.477, -0.47, 19.852], [2.257, 4.916, 23.171], [8.992, 1.95, 17.832], [7.502, 2.322, 22.096], [0.336, 2.056, 19.834], [7.624, 8.496, 17.949], [9.255, 4.916, 23.174], [6.572, 0.103, 12.899], [9.352, 7.328, 18.028], [5.76, -0.346, 23.188], [2.261, 0.912, 21.607], [0.227, 3.166, 17.989], [9.257, 8.693, 21.782], [2.26, -0.346, 23.185], [3.942, -0.5, 19.842], [2.225, 0.709, 19.495], [3.97, 8.67, 18.15], [5.167, -0.267, 17.676], [8.654, 6.944, 12.312], [5.922, 2.103, 18.142], [6.608, 3.351, 11.474], [2.855, 6.396, 16.286], [2.128, 2.344, 15.943], [9.013, 4.431, 17.981], [2.022, 7.242, 17.881], [2.24, 2.338, 18.182], [2.176, 1.898, 14.151], [0.752, 6.538, 13.525], [8.186, 3.468, 12.651], [5.822, 7.577, 18.143], [3.952, 5.354, 14.697], [0.49, 8.108, 12.529], [1.419, 6.735, 15.123], [5.971, 1.108, 16.387], [7.472, 3.453, 18.545], [5.503, 4.044, 15.122], [3.221, 5.112, 17.589], [7.426, 0.046, 16.464], [0.632, 1.315, 16.462], [1.058, 0.264, 12.368]]}, "run_times": ["melt and quench of 2 cells with the learned potential PET-MAD, 64 runs (166 atoms): 3,304 to 5,383 s each on 4 vCPUs (AMD EPYC, Intel Xeon).", "r²SCAN relaxation, 123 runs (166 atoms): 114 to 1,283 s each on 16 vCPUs (AMD EPYC, Intel Xeon).", "HSE06 single point, 4 runs (166 atoms): 434 to 530 s each on 16 vCPUs (AMD EPYC)."]}